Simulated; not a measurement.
{"material": "amorphous Sb₁₀Te₈₃Se₇", "family": "selector and phase-change alloys", "design": {"base": "Te", "second": "Se", "second_percent": 7, "third": "Sb", "third_percent": 10, "fourth": null, "fourth_percent": 0}, "nominal_atomic_percent": {"Sb": 10.0, "Se": 7.0, "Te": 83.0}, "method": "One cell of this glass, which learned potentials quenched from the melt and DFT then relaxed. One cell's values scatter about the glass's. The melts were cooled under a load, which was chosen to bring six trial glasses near their measured densities. So fast a quench leaves more disorder than a real glass has, and the composition may really crystallise or unmix. VASP then calculated the cells in r²SCAN+rVV10 at one k-point, without spin. A cell counts as relaxed if no force is over 0.15 eV/Å. A learned potential proposes how the ions follow a strain or a field, and directions in which it slides are pinned. That can leave one cell's modulus a fifth too high. The moduli are Voigt's averages, an upper bound. Neighbours are counted within 0.4 Å of the sum of their covalent radii but not across four-membered rings, and their means are over the atoms. The mean bond length averages each kind of bond's median. The formation energy is from the elements' crystals and molecules, whose runs had their own cutoff and k-meshes, with no correction. The electrons' responses are plain r²SCAN's. The spectrum is of independent electrons on a finer mesh, with the empty bands raised by HSE06's shift. Tauc's line is fitted where α is 100,000 to 400,000 per cm. The index is at 1550 nm, from that spectrum alone. The index leaves out the defects' absorption, below the Tauc gap or under 0.25 eV in r²SCAN. A nearly gapless cell's index can be a fifth from the others'.", "check_against_measurements": {"summary": "Against measurements on chalcogenide films and glasses, this method's mean error, and its root-mean-square error in a change, were: density 3% low and 4% (32 cases, and 1 with no value); Young's modulus 14% low and 20% (32 cases); index 7% high and 11% (18 cases); dielectric constant κ 4% high and 24% (8 cases, and 2 with no value); Tauc gap 22% low and 29% (27 cases). Over amorphous materials of all sorts, they were 1% high and 2% for 50 bond lengths, and 1% high and 13% for 53 coordination numbers. Between like materials the Tauc gap did no better than predicting no change. There were too few cases to judge dielectric constant κ. No formation energy or thermal conductivity was compared.", "properties": {"density": {"bar": "met", "least_change_taken_as_resolved": "10%"}, "Young's modulus": {"bar": "missed, with an error in a change of 20%, against a bar of 13% and 44% for predicting no change", "least_change_taken_as_resolved": "22%"}, "refractive index": {"bar": "missed, with an error in a change of 11%, against a bar of 3.5% and 22% for predicting no change", "least_change_taken_as_resolved": "13%"}, "mean bond length": {"bar": "missed, with an error in a change of 2.7% among films, against a bar of 2% and 22% for predicting no change", "least_change_taken_as_resolved": "4%"}, "mean coordination number": {"bar": "missed, with an error in a change of 13% (15% among films), against a bar of 10% and 69% for predicting no change", "least_change_taken_as_resolved": "17%"}}, "failed": {"Tauc gap, between like materials": "an error in a change of 29%, against a bar of 9% and 24% for predicting no change"}}, "atoms_in_the_cell": {"Sb": 10, "Se": 7, "Te": 83}, "density_g_per_cm3": 5.726, "youngs_modulus_gpa": 19.547, "mean_coordination": 2.44, "mean_bond_length_angstrom": 2.853, "formation_energy_ev_per_atom": 0.089, "bulk_modulus_gpa": 17.109, "shear_modulus_gpa": 7.463, "failures": [], "structure_from_the_learned_potential": {"cubic_cell_side_angstrom": 15.184, "positions_angstrom": {"Sb": [[2.346, 6.747, 14.26], [4.197, 11.524, 7.726], [11.063, 2.635, 7.281], [3.89, 5.324, 5.198], [13.847, 2.435, 4.285], [11.704, 5.954, 4.946], [12.999, 9.928, 10.876], [14.386, 14.37, 1.121], [9.192, 12.172, 3.426], [9.865, 7.261, 10.517]], "Se": [[14.758, 11.843, 1.751], [4.115, 13.794, 9.043], [13.673, 2.59, 6.956], [13.261, 14.987, 4.006], [7.735, 2.988, 1.693], [4.04, 10.338, 10.232], [7.7, 12.524, 1.387]], "Te": [[14.137, 2.196, 12.952], [3.693, 11.833, 1.372], [3.396, 12.506, 11.548], [1.219, 7.859, 7.22], [0.388, 13.49, 13.817], [4.023, 2.785, 1.875], [14.31, 2.722, 1.075], [3.133, 10.432, 13.653], [7.861, 0.339, 1.399], [4.665, 8.006, 8.277], [11.468, 1.373, 13.553], [10.334, 6.306, 14.047], [0.835, 5.231, 10.405], [15.091, 10.277, 13.203], [5.771, 14.078, 12.637], [7.375, 2.791, 4.392], [6.6, 9.148, 11.693], [7.572, 14.47, 5.678], [4.483, 1.941, 8.061], [12.239, 6.581, 11.943], [8.71, 1.342, 10.632], [8.495, 6.429, 1.829], [9.877, 13.934, 10.112], [3.651, 8.368, 5.466], [14.185, 8.765, 0.115], [10.825, 15.133, 2.89], [14.193, 6.871, 9.035], [4.565, 4.867, 8.047], [9.129, 8.708, 12.975], [4.318, 14.917, 14.852], [12.056, 11.552, 13.066], [4.442, 9.125, 1.716], [10.811, 3.279, 4.486], [10.282, 14.906, 6.16], [7.261, 10.292, 4.635], [7.334, 8.663, 8.531], [8.131, 9.116, 1.324], [6.905, 13.776, 9.59], [8.222, 0.655, 13.692], [2.198, 7.379, 11.476], [11.643, 14.199, 0.316], [3.486, 13.535, 5.465], [7.0, 3.475, 14.045], [13.313, 12.721, 10.284], [5.104, 5.783, 11.403], [10.763, 10.175, 2.124], [14.732, 6.213, 14.482], [5.509, 5.942, 2.085], [10.823, 3.105, 11.218], [13.566, 13.501, 7.577], [9.366, 8.601, 5.45], [2.566, 5.488, 2.301], [12.549, 9.399, 7.155], [10.504, 9.774, 9.387], [1.329, 1.311, 4.806], [1.307, 11.648, 5.076], [4.498, 2.256, 4.646], [13.638, 1.515, 10.233], [1.737, 1.042, 2.009], [12.2, 6.341, 2.139], [5.892, 10.42, 14.123], [5.606, 6.145, 14.367], [0.653, 15.049, 9.583], [1.336, 11.001, 7.774], [1.269, 5.06, 6.292], [14.225, 9.419, 4.723], [7.402, 12.047, 7.175], [3.511, 3.447, 11.601], [12.963, 11.663, 3.625], [11.38, 11.98, 6.658], [7.845, 5.244, 7.927], [10.746, 5.537, 8.059], [2.047, 8.316, 2.943], [8.171, 6.224, 4.812], [2.364, 3.916, 14.087], [1.655, 1.999, 8.059], [7.612, 4.391, 11.38], [5.339, 12.92, 3.373], [14.487, 5.624, 4.091], [9.462, 12.358, 12.365], [1.974, 0.572, 13.56], [11.727, 3.882, 0.782], [7.731, 2.502, 7.353]]}}, "structure_relaxed_by_dft": {"cubic_cell_side_angstrom": 15.305, "positions_angstrom": {"Sb": [[2.383, 6.511, 14.504], [4.189, 11.583, 7.834], [11.28, 2.969, 7.171], [4.14, 5.294, 5.178], [14.173, 2.634, 4.452], [12.443, 6.143, 4.953], [13.042, 10.114, 11.06], [14.426, 14.569, 1.012], [9.221, 12.266, 3.478], [9.811, 7.174, 10.759]], "Se": [[14.696, 12.048, 1.668], [4.076, 13.685, 9.367], [13.924, 3.372, 6.967], [13.364, 0.052, 4.295], [7.029, 2.941, 1.565], [3.984, 10.16, 10.288], [7.694, 12.503, 1.448]], "Te": [[14.211, 2.216, 13.155], [3.542, 11.79, 1.66], [3.382, 12.209, 11.738], [1.294, 8.068, 7.292], [0.343, 13.537, 13.94], [4.229, 2.432, 1.863], [15.28, 2.962, 1.072], [2.966, 10.2, 13.895], [7.761, 0.504, 1.209], [4.791, 7.744, 8.325], [11.503, 1.764, 13.827], [10.309, 6.022, 14.306], [0.84, 5.41, 10.398], [15.167, 10.321, 13.257], [5.921, 14.002, 12.941], [7.337, 2.688, 4.487], [6.542, 9.268, 11.681], [7.46, 14.358, 5.757], [4.557, 1.642, 8.077], [12.195, 6.362, 12.163], [8.774, 1.521, 10.523], [8.747, 6.597, 1.855], [9.91, 14.18, 9.928], [4.101, 8.331, 5.618], [14.215, 8.822, 0.074], [11.01, 0.056, 3.278], [14.45, 7.282, 9.055], [4.73, 4.563, 8.035], [8.978, 8.662, 13.066], [4.271, 14.843, 14.949], [11.921, 11.777, 13.132], [4.725, 9.243, 2.018], [11.126, 3.659, 4.391], [10.094, 15.096, 6.362], [7.433, 10.321, 4.785], [7.442, 8.663, 8.729], [8.36, 9.256, 1.248], [6.986, 13.872, 9.695], [8.128, 0.658, 13.652], [2.187, 7.454, 11.736], [11.559, 14.735, 0.471], [3.594, 13.574, 5.567], [6.794, 3.421, 13.876], [13.259, 12.908, 10.326], [4.912, 6.032, 11.303], [10.921, 10.357, 2.248], [14.788, 6.302, 14.507], [5.831, 6.115, 1.859], [10.854, 3.264, 11.257], [13.578, 13.706, 7.646], [9.411, 8.469, 5.565], [2.895, 5.418, 2.303], [12.583, 9.574, 7.199], [10.555, 9.641, 9.472], [1.325, 1.235, 5.225], [1.47, 11.672, 5.016], [4.529, 2.121, 4.735], [13.749, 1.632, 10.421], [1.594, 1.041, 2.213], [12.203, 6.824, 2.241], [5.737, 10.099, 14.388], [5.655, 6.173, 14.354], [0.516, 15.166, 9.698], [1.28, 11.058, 7.743], [1.474, 5.132, 6.257], [14.376, 9.649, 4.711], [7.398, 12.051, 7.382], [3.354, 3.66, 11.445], [13.059, 11.891, 3.715], [11.412, 12.124, 6.696], [7.868, 5.232, 7.953], [10.719, 5.669, 8.037], [2.217, 8.185, 2.716], [8.08, 6.217, 4.778], [2.194, 3.683, 14.041], [1.765, 1.933, 8.217], [7.451, 4.419, 11.278], [5.444, 12.937, 3.401], [15.194, 5.819, 4.005], [9.458, 12.442, 12.104], [2.121, 0.331, 13.391], [11.807, 4.387, 0.796], [8.083, 2.525, 7.265]]}}, "run_times": ["melt and quench on a learned NEP in LAMMPS, and an anneal on PET-MAD-S 1.6, 6 runs (100 atoms): 753 to 1,094 s each on 4 vCPUs (AMD EPYC).", "r²SCAN+rVV10 relaxation in VASP, 6 runs (100 atoms): 1,257 to 3,171 s each on 16 vCPUs (AMD EPYC, Intel Xeon).", "r²SCAN response to a field in VASP, with no result, 3 runs: 94 to 146 s each on 16 vCPUs (AMD EPYC).", "r²SCAN+rVV10 elastic constants in VASP, 6 runs (100 atoms): 983 to 1,752 s each on 16 vCPUs (AMD EPYC, Intel Xeon).", "HSE06 levels in VASP, 4 runs (100 atoms): 236 to 338 s each on 16 vCPUs (AMD EPYC).", "r²SCAN optical spectrum in VASP, 4 runs (100 atoms): 493 to 939 s each on 16 vCPUs (AMD EPYC, Intel Xeon).", "r²SCAN response to a field in VASP (100 atoms): 13,372 s on 16 vCPUs (AMD EPYC)."]}